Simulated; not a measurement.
{"formula": "Cs2UCl6", "space_group": "P-3m1", "property": "refractive index and optical absorption", "method": {"name": "r²SCAN+U by independent particles, moved to HSE06's gap, without excitons, local fields, phonons or spin–orbit coupling", "program": "dft", "known_error": "We have no test on magnets, and in our tests on 54 other crystals with direct gaps over 1.2 eV, it missed the refractive index measured below the gap by 3% on average."}, "notes": ["Spin–orbit coupling, which is left out, splits a partly filled f shell, and may change the gap and this spectrum markedly.", "The onsets share the error of HSE06's gap. We have no test on such magnets, and in our tests on four magnetic dioxides of actinides HSE06 missed the measured gap by 0.3 eV on average.", "The remaining notes are on the crystal's structure and ground state.", "The ground state's moments on uranium are the spins alone, without the orbital moments that spin–orbit coupling brings. The real moments on uranium, and their order, may be quite different, or they may vanish.", "In our tests on UO₂, CeO₂ and CeF₃, the gap in r²SCAN+U was about 1 to 3 eV too narrow (against the measured gaps in Chen and Kaltsoyannis, J. Phys. Chem. C 126, 11426, 2022; Lukens et al., Chemical Science, 2023; and Itoh et al., Journal of Luminescence, 2009).", "With spin–orbit coupling a gap in r²SCAN+U is usually too narrow, so it needn't be nearer the real one than the gap without.", "r²SCAN+U can choose the wrong magnetic order, or give one to a crystal that really has none."], "caution": "Some of these results are doubtful; see the notes after them.", "structure": {"cell": {"a": 7.533, "c": 6.126}, "sites": [["Cs", "2d", "1/3", "2/3", 0.2669], ["U", "1a", 0, 0, 0], ["Cl", "6i", 0.1673, 0.8327, 0.7597]], "relaxed_in": "r²SCAN+U (U = 1 eV on uranium)", "starting_structure": "a measured one from the Crystallography Open Database"}, "values": {"refractive_index_at_long_wavelengths": 1.7, "electronic_permittivity": 2.91, "refractive_index_at_589_nm": 1.73, "refractive_index_at_589_nm_by_polarisation": {"across c": 1.74, "along c": 1.72}, "birefringence_at_long_wavelengths": 0.021, "birefringence_at_589_nm": 0.024, "abbe_number": 38, "onset_of_direct_absorption_at_1_per_μm_eV": 4.8, "onset_above_band_gap_eV": 1.61, "onset_of_direct_absorption_at_10_per_μm_eV": 5.36, "direct_absorption_at_589_nm_per_μm": 0, "efficiency_of_an_ideal_solar_cell_0.5_μm_thick_by_direct_absorption_percent": 0.3}, "ground_state": {"method": "r²SCAN+U", "program": "dft", "energy_above_hull_meV_per_atom": 0, "magnetic_order": "ferromagnetic", "kind_of_order_is_decided_in_this_method": false}, "notes_on_the_results": {"notes": ["Every transition is moved up by 1.39 eV, which makes the least direct gap 3.28 eV, as in HSE06. The band gap in HSE06 is 3.19 eV, and without phonons nothing is absorbed between the two.", "The transition across r²SCAN+U's least direct gap, at L, is forbidden or nearly so: its Kane energy 2|p|²/m is under 0.01 eV. No transition at that point up to 3.0 eV higher has a mean Kane energy of 1 eV.", "Direct absorption that is under 1 per μm, but can still matter in a thick piece, begins at the least direct gap of 3.28 eV.", "Some polarisation reaches 1 per μm at 3.34 eV, but from 3.40 to 4.78 eV none does, and only at 4.83 eV do they all. By axis, it is first reached at 3.34 eV across c and 4.83 eV along c. In between, the strongest absorption falls back to 0.00 per μm, at 4.21 eV.", "Up to 10 eV, the mean ε₂, smoothed, has peaks of 1.5 at 5.8 eV, 1.3 at 6.8 eV and 3.9 at 8.1 eV.", "Sunlight (AM1.5G) offers 1.1 mA/cm² above the band gap of 3.19 eV, of which a film 500 nm thick on a mirror, with no reflection at its front, absorbs 0.1 by direct transitions. With only the radiative loss of a perfect absorber with that gap, a film's efficiency would be 0.3%.", "In a magnet one shift for all transitions is crude, and those within an ion's own shell, which colour many such crystals, are missing. With uranium, spin–orbit coupling could lower the edge by as much as 1.2 eV. If p, d or f levels of uranium form a band edge, spin–orbit coupling mixes them, which can brighten a weak or forbidden transition, though not one that parity forbids, and can shrink the spread between polarisations. r²SCAN+U misplaces the f levels of uranium, so the transitions from or to them are unreliable.", "A weaker band lies below the main absorption, and the onset at 1 per μm may be either's.", "The remaining notes are on the crystal's structure and ground state.", "The magnetic order is undecided, since the lowest states are too close to rank with confidence.", "The gap depends on the order: in r²SCAN+U and on the same k-points, another state, with opposed spins and no net moment, has a gap that is 0.09 eV wider."]}, "run_times": {"this_property": ["HSE06 single point with band energies, 2 runs (9 atoms, 36 k-points, bands at 2 k-points, spin-polarised): 95 s to 3.1 min each on 16 vCPUs (AMD EPYC).", "PBEsol+U single point, 2 runs (9 atoms, 9 k-points, spin-polarised): 5 s each on 4 vCPUs (AMD EPYC).", "PBEsol+U search for the lowest filling of the orbitals (9 atoms, 9 k-points, spin-polarised, light settings): 14 s on 4 vCPUs (AMD EPYC).", "r²SCAN+U single point with independent-particle optics, 2 runs (9 atoms, 6×6×6 k-mesh, spin-polarised): 55 s (1 k-point for the optics, 31 empty bands) and 14 min (65 empty bands) on 4 vCPUs (AMD EPYC).", "Together these used 2.3 vCPU-hours."]}}